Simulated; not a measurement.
{"formula": "Y6Pd16Al7", "space_group": "Fm-3m", "property": "relaxed structure and formation energy", "method": {"name": "r²SCAN", "program": "dft", "known_error": "On alloys and other crystals with few anions or none in our tests, it missed measured formation enthalpies by 0.05 eV per atom and volumes by 1.5% on average. Its competing phases and elements may have used any of our builds. Put on one zero, their energies agreed within 0.13 meV per atom in nine of ten, but about one magnetic run in fifty ended in another state."}, "notes": ["A learned potential took the relaxation's first steps, and DFT finished it. No distortion of lower symmetry was looked for, except any that an order of spins or orbitals brings, so the crystal may be unstable against one.", "The hull is built from a list of measured and predicted phases of these elements, in the same method. Most of those were relaxed by a learned potential and then loosely by DFT, which in a few left the potential's cell as it was.", "In our tests the cohesive energies of 22 transition metals missed by 0.4 eV per atom on average, and a compound carries its elements' errors in proportion.", "The states at the Fermi level are averaged over about 0.1 eV.", "A label such as Pd1 counts that element's sites, in the structure's order.", "The formation energy is relative to hcp Y (ferromagnetic in r²SCAN, unlike the real metal; the moments lower that metal by about 40 meV per Y atom), fcc Pd (ferromagnetic in r²SCAN, unlike the real metal; the moments lower that metal by about 10 meV per Pd atom) and fcc Al.", "Our list of phases has no other structure of this formula, so none was compared."], "structure": {"cell": {"a": 12.621}, "sites": [["Y", "24e", 0.2885, 0, 0], ["Pd", "32f", 0.1189, 0.1189, 0.1189], ["Pd", "32f", 0.3341, 0.3341, 0.3341], ["Al", "4a", 0, 0, 0], ["Al", "24d", 0, 0.25, 0.25]], "relaxed_in": "r²SCAN", "before_relaxation": {"source": "a guess, made by putting other elements into another crystal's structure, and relaxing or resizing it with learned potentials", "space_group": "Fm-3m", "cell": {"a": 12.644}, "sites": [["Y", "24e", 0.2856, 0, 0], ["Pd", "32f", 0.119, 0.119, 0.119], ["Pd", "32f", 0.3343, 0.3343, 0.3343], ["Al", "4a", 0, 0, 0], ["Al", "24d", 0, 0.25, 0.25]]}}, "values": {"formation_energy_eV_per_atom": -0.955, "energy_above_hull_meV_per_atom": 4, "cohesive_energy_eV_per_atom": 4.94, "band_gap_eV": 0.0, "states_at_fermi_level_per_eV_per_atom": 0.58, "unenhanced_sommerfeld_coefficient_mJ_per_K2_per_mol_of_atoms": 1.37, "density_g_per_cm3": 8.01, "volume_Å3_per_atom": 17.33, "magnetic_order": "none", "dimensions_of_bonding": 3, "is_polar": false, "nearest_neighbours_Å": {"Pd–Al": 2.58, "Y–Pd": 3.01}, "neighbours": {"Y": "8 Pd (4 at 3.01 and 4 at 3.02 Å), 4 Al at 3.19 Å and 4 Y at 3.78 Å [1 more Al at 3.64 Å]", "Pd1": "4 Al (1 at 2.60 and 3 at 2.78 Å), 6 Pd (3 at 2.84 and 3 at 3.00 Å) and 3 Y at 3.01 Å", "Pd2": "3 Al at 2.58 Å, 6 Pd (3 at 2.84 and 3 at 3.00 Å) and 3 Y at 3.02 Å [icosahedron]", "Al1": "8 Pd at 2.60 Å [cube]", "Al2": "8 Pd (4 at 2.58 and 4 at 2.78 Å) and 4 Y at 3.19 Å [icosahedron]"}, "lowest_mixture_of_other_formulas": [{"formula": "YPd2Al", "space_group": "P6_3/mmc", "share_of_atoms": 0.532, "formation_energy_eV_per_atom": -0.962, "structure_is_from": "the Materials Project"}, {"formula": "YPd5Al2", "space_group": "I4/mmm", "share_of_atoms": 0.355, "formation_energy_eV_per_atom": -0.957, "structure_is_from": "the Materials Project"}, {"formula": "Y6Pd13Al4", "space_group": "Im-3m", "share_of_atoms": 0.113, "formation_energy_eV_per_atom": -0.953, "structure_is_by_analogy": true}], "energy_above_that_mixture_meV_per_atom": 4}, "notes_on_the_results": {"notes": ["The relaxed crystal is itself among the listed phases, one built by analogy with a form of Dy₆Cu₁₆Al₇.", "No lower state came from starting with parallel or opposed spins."]}, "run_times": {"relaxation_and_ground_state": ["The learned potential PET-MAD, first guess at the structure, which DFT may not use (29 atoms): 10 s on 4 vCPUs (AMD EPYC).", "r²SCAN single point, 2 runs (29 atoms): 32 s (4×4×4 k-mesh, light settings) and 65 s (3×3×3 k-mesh, spin-polarised) on 4 vCPUs (Intel Xeon).", "r²SCAN single point, 9 runs: from 12 s (29 atoms, 6×6×6 k-mesh) to 2.0 min (58 atoms, 32 k-points, spin-polarised, light settings) on 16 vCPUs, summing to 6.4 min.", "r²SCAN relaxation (29 atoms, 5×5×5 k-mesh, 5 steps): 20 s on 16 vCPUs (Intel Xeon).", "r²SCAN single point with band energies (29 atoms, 5×5×5 k-mesh, bands at 32 k-points): 38 s on 16 vCPUs (AMD EPYC).", "Together these used 2.1 vCPU-hours."]}}